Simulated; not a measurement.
{"formula": "Ca6Sn2Ge", "space_group": "P-62m", "property": "surface energy and work function", "of": {"face": "(0 0 0 1)", "terminations": ["Ca3Ge, with Ca3Sn2 at 2.35 Å beneath it as cut", "Ca3Sn2, with Ca3Ge at 2.35 Å beneath it as cut"]}, "method": {"name": "r²SCAN on a slab", "program": "dft", "known_error": "In our r²SCAN tests, work functions were 0.2 eV too low on average and up to 0.7 (37 faces of 16 crystals), and five elements' mean surface energies within 21% of measurement; compounds' are untested."}, "notes": ["The surface stress is rough: in our test on one face of a metal, it went from 0.8 to 1.9 N/m with the mesh and the thickness.", "The cut breaks 15.3 Ca–Ca (3.65 to 3.79 Å), 10.2 Ca–Sn (3.42 Å) and 5.1 Ca–Ge (3.11 Å) bonds per nm², for the two new faces together.", "The slab's two sides differ, so its energy and stress are their means, and any pair of numbers is in the order of the terminations.", "The slab is bare and stoichiometric. A learned potential (PET-OMat) chose its cut and starting positions, from which r²SCAN relaxed it, with its middle held. A reconstruction may have been missed, and no other thickness was tried.", "The values leave out spin–orbit coupling."], "caution": "The crystal's structure or ground state is in some doubt; see the notes after the results.", "values": {"mean_surface_energy_J_per_m2": 0.83, "work_function_eV": [2.33, 2.91], "mean_tensile_surface_stress_averaged_over_directions_N_per_m": -0.5, "outer_atoms_move_out_from_slab_middle_A": [{"Ca": -0.12, "Ge": -0.22}, {"Ca": 0.06, "Sn": -0.47}]}, "structure": {"cell": {"a": 8.243, "c": 4.709}, "sites": [["Ca", "3f", 0.2473, 0, 0], ["Ca", "3g", 0.5864, 0, 0.5], ["Sn", "2c", "1/3", "2/3", 0], ["Ge", "1b", 0, 0, 0.5]], "relaxed_in": "r²SCAN", "starting_structure": "a calculated one from the Alexandria database", "slab": {"atoms": 27, "thickness_A": 14.1, "surface_cell": {"a": 8.24, "b": 8.24, "gamma": 120.0}}}, "ground_state": {"method": "r²SCAN", "program": "dft", "energy_above_hull_meV_per_atom": 34, "magnetic_order": "none"}, "notes_on_the_results": {"notes": ["The remaining notes are on the crystal's structure and ground state.", "In r²SCAN, a gap as narrow as this crystal's is often half the real one, or less."]}, "run_times": {"this_property": ["The learned potential PET-OMat, first guess at the structure, which DFT may not use (9 atoms): 11 s on 4 vCPUs (AMD EPYC).", "The learned potential PET-OMat, screening and relaxations of candidate slabs, 3 runs (at most 112 atoms): from 34 s (1 face) to 5.4 min (11 faces) on 16 vCPUs (AMD EPYC), summing to 6.7 min.", "r²SCAN relaxation in a fixed cell, 5 runs (cell with vacuum): from 34 s (27 atoms, 25 k-points, 5 steps) to 1.7 min (36 atoms, 24 k-points, 4 steps) on 16 vCPUs (Intel Xeon), summing to 5.9 min.", "r²SCAN single point, 6 runs: from 32 s (27 atoms, 49 k-points, cell with vacuum) to 3.0 min (36 atoms, 36 k-points, cell with vacuum) on 16 vCPUs (Intel Xeon), summing to 9.8 min.", "r²SCAN single point, 3 runs (9 atoms): from 69 s (686 k-points) to 3.9 min (840 k-points) on 4 vCPUs (Intel Xeon), summing to 8.5 min.", "r²SCAN single point with band energies (36 atoms, 36 k-points, bands at 14 k-points, cell with vacuum): 3.4 min on 16 vCPUs (Intel Xeon).", "Together these used 7.5 vCPU-hours.", "These runs were for 5 cuts of its faces together."]}}